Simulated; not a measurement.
{"material": "amorphous SiO₂/largely crystalline HfO₂ with an oxide layer of 75% Y and 25% W", "family": "dipole layers between amorphous silica and largely crystalline hafnia", "design": {"dopant": "Y", "codopant": "W", "share": 25}, "added_cations_1e14_per_cm2": {"W": 1.81, "Y": 5.44}, "method": "Learned potentials made this structure. NEP89 quenched the two films, and PET-MAD relaxed them, and then, with every mass set to 25 u, melted the middle of the stack at 5000 K, held it at 3200 K for 4.5 ps, cooled it to 1400 K in 9 ps and then to 100 K, and relaxed it. r²SCAN at 500 eV (PAW, Γ point, dipole correction) then relaxed it for up to 12 steps, towards 0.12 eV/Å. Atoms tagged 0 stayed where the potentials put them, and those tagged 2 moved as one body. The undoped stacks' and crystalline oxides' values were calculated beforehand in the DFT code, with the same PAW files. A threshold shift is the vacuum step of a blank, which is the same stack with a layer of HfO₂, less this stack's.", "check_against_measurements": "This method missed its check: for six elements, differences between mean shifts were 0.32 V off, where 0.25 was allowed and predicting no change gives 0.44. That supports a large change's direction, and not its size. The other quantities are unchecked. No measured shift was compared for W. Measured with Y alone, in other stacks: −0.14 V for 0.1 nm of its oxide, and −0.22 V for 0.7 nm (Zheng et al., IEEE Transactions on Electron Devices, 2022).", "limits": "There is no silicon channel, gate metal or fixed charge, and the layer was put at the interface by hand. The potentials have no explicit long-range electrostatics. PET-MAD's energies favour large dipoles more than r²SCAN's do, so it probably exaggerates differences between layers. The slab's free faces can set its gap. The melt's height is fixed by an assumed volume for each oxide, which the added thickness mostly repeats.", "note": "This is one small glass. Its step scatters from glass to glass by 0.6 to 1.2 V, depending on the layer, so only the mean of many is a prediction. A state's shares are as the DFT code divides it among the atoms, and another division would give other shares.", "zero_of_the_shifts": "The blank only adds HfO₂ to HfO₂, which should shift nothing, yet its vacuum step lies 0.26 ± 0.05 V from that of the stack with no layer, for an unknown cause. So the zero of these shifts is unsure by about that much, and those from the blank were mostly more negative than the measured ones.", "threshold_shift_of_all_cells_V": {"mean": -0.401, "standard_error": 0.072, "cells": 128, "mean_from_the_stack_with_no_layer": -0.137}, "r2SCAN": {"vacuum_step_hafnia_less_silica_eV": -1.446, "slab_gap_eV": 3.506, "highest_filled_state_shares": {"O": 0.95, "Si": 0.01, "Hf": 0.02, "Y": 0.02, "W": 0.0}, "lowest_empty_state_shares": {"O": 0.38, "Si": 0.01, "Hf": 0.05, "Y": 0.01, "W": 0.56}, "threshold_shift_V": -0.113, "largest_force_left_eV_per_angstrom": 1.606, "dopants": {"W": {"effective_coordination_number": 4.81, "oxygen_bond_angstrom": 1.857, "share_of_its_oxygens_on_Si": 0.27, "share_of_its_oxygens_on_Hf": 0.55}, "Y": {"effective_coordination_number": 5.12, "oxygen_bond_angstrom": 2.252, "share_of_its_oxygens_on_Si": 0.7, "share_of_its_oxygens_on_Hf": 0.3}}, "Si_O_Si_bridges": 39, "oxygens_on_one_Si": 18, "O_O_bonds": 0}, "structure_from_the_learned_potentials": {"cell_angstrom": [10.5, 10.5, 30.0], "elements": "O O Si O O O O Si Si O O Si O O O Si O O Si Si Si O O Si O O O Si O O Si Si O O O O O Si Si O O O Si Si O O Si O O Si O O O O O O O O O Si O Si Si O O O O Si Si O O Si O Hf O Hf O Hf Hf O O Hf Hf O O O O Hf O O O O O O O Hf O Hf O Hf O Hf O O Hf O O Hf O O O Hf O Hf O O O O O Hf O O O Hf O O O O Hf Hf O Hf Hf Hf O O O Hf O O O O O Hf O O O Y O Y O W O O Y Y O O O O O Y Y O O O W", "tags": "01110100010100111001001000001100110001001010111011101010000110101111011111221112112122221122211211111212211122222222111112111212122112122221122211111111111111111111111", "positions_angstrom": [[2.293, 9.936, 7.469], [7.949, 0.467, 10.062], [4.711, 0.435, 12.422], [0.849, 4.58, 12.31], [10.026, 10.475, 7.674], [1.322, 6.928, 12.836], [7.614, 9.796, 6.365], [3.198, 8.731, 6.875], [0.568, 2.601, 8.942], [2.645, 4.164, 14.683], [9.346, 1.275, 5.577], [3.528, 4.454, 16.033], [1.461, 1.271, 8.95], [9.196, 4.045, 5.709], [6.23, 4.866, 10.662], [6.391, 6.301, 10.052], [5.744, 1.16, 13.505], [6.15, 9.936, 8.521], [1.002, 10.329, 8.368], [8.307, 7.503, 11.9], [3.392, 6.002, 7.751], [3.493, 7.612, 8.027], [6.051, 1.488, 16.3], [0.441, 7.893, 6.074], [5.853, 1.203, 6.559], [0.282, 7.858, 7.716], [1.754, 5.787, 7.817], [6.083, 5.442, 7.016], [7.824, 6.995, 10.446], [5.438, 0.69, 10.989], [0.398, 6.431, 8.526], [9.341, 2.633, 6.498], [8.812, 6.226, 12.835], [3.673, 3.381, 11.213], [2.081, 8.043, 5.802], [0.166, 2.857, 7.4], [4.703, 9.292, 6.393], [3.026, 4.333, 10.077], [6.062, 10.117, 6.904], [10.09, 9.16, 5.493], [4.522, 9.333, 12.486], [6.029, 2.026, 9.02], [5.31, 7.892, 12.262], [9.2, 10.286, 6.269], [0.708, 9.514, 9.802], [1.576, 3.694, 9.612], [0.177, 9.679, 11.361], [9.614, 5.577, 7.931], [6.667, 4.536, 13.512], [8.025, 5.22, 13.906], [9.724, 2.523, 9.811], [6.267, 6.156, 8.459], [2.708, 5.755, 10.825], [4.55, 5.86, 6.55], [4.226, 3.132, 16.71], [10.116, 6.56, 5.562], [7.469, 5.895, 6.243], [5.995, 3.833, 7.02], [8.076, 2.392, 7.478], [6.399, 0.574, 9.667], [3.335, 1.106, 12.783], [9.087, 5.544, 6.354], [8.899, 1.576, 10.847], [3.85, 4.76, 8.721], [9.449, 8.612, 11.731], [4.526, 7.176, 13.482], [5.276, 7.337, 10.752], [1.253, 5.959, 11.517], [6.465, 2.39, 7.502], [7.953, 2.447, 11.754], [0.375, 6.436, 10.162], [6.57, 0.785, 14.895], [6.309, 9.929, 20.761], [6.39, 2.995, 17.66], [4.693, 0.48, 22.497], [8.185, 1.741, 24.076], [8.524, 5.097, 18.602], [1.1, 5.423, 20.318], [2.986, 6.981, 17.296], [6.431, 2.892, 24.505], [4.37, 5.856, 16.032], [4.345, 0.284, 20.423], [9.931, 4.327, 22.974], [9.833, 6.084, 16.491], [4.692, 5.729, 22.492], [9.938, 0.451, 24.45], [1.182, 0.485, 22.493], [4.687, 6.989, 24.073], [7.646, 6.389, 15.071], [2.152, 10.311, 15.714], [9.941, 8.142, 24.503], [8.188, 8.457, 22.69], [4.69, 8.456, 22.685], [9.881, 9.673, 20.846], [4.623, 7.067, 18.838], [4.686, 1.741, 24.076], [3.798, 2.076, 20.139], [4.975, 5.599, 20.233], [6.63, 4.66, 20.886], [6.248, 8.59, 19.017], [9.833, 0.478, 15.916], [1.183, 1.742, 24.075], [0.283, 2.601, 16.879], [1.182, 3.209, 22.684], [1.184, 6.992, 24.07], [5.009, 4.098, 18.876], [6.767, 4.709, 16.738], [9.643, 3.064, 18.615], [6.442, 0.451, 24.448], [4.685, 3.203, 22.681], [2.935, 5.7, 24.436], [9.938, 9.579, 22.977], [8.181, 5.735, 22.493], [2.934, 4.322, 22.971], [8.183, 3.208, 22.686], [1.177, 5.732, 22.49], [1.819, 7.135, 15.628], [3.048, 4.791, 20.669], [4.876, 10.078, 18.614], [8.369, 0.398, 20.091], [6.727, 7.137, 20.306], [2.935, 8.139, 24.502], [2.8, 9.545, 20.792], [3.056, 3.215, 18.672], [9.793, 4.395, 20.805], [6.436, 5.7, 24.449], [1.0, 9.381, 18.315], [6.435, 8.141, 24.507], [0.96, 0.487, 17.172], [6.441, 9.575, 22.979], [8.193, 0.484, 22.495], [0.975, 8.671, 20.088], [8.333, 5.924, 20.501], [6.434, 4.326, 22.976], [7.892, 9.648, 18.722], [9.933, 2.893, 24.503], [2.935, 0.45, 24.444], [8.187, 6.989, 24.077], [2.934, 2.891, 24.501], [1.078, 3.772, 19.132], [10.135, 6.984, 20.403], [1.188, 8.459, 22.679], [9.932, 5.701, 24.446], [2.938, 9.575, 22.976], [2.542, 4.899, 17.309], [9.988, 1.22, 19.091], [6.914, 8.049, 12.678], [2.395, 8.596, 13.956], [10.048, 0.681, 11.572], [0.721, 5.54, 14.522], [2.618, 1.384, 17.895], [9.537, 2.19, 15.405], [1.867, 6.944, 19.171], [7.99, 1.51, 14.585], [5.71, 7.533, 15.266], [4.132, 0.155, 16.626], [0.32, 2.365, 14.19], [9.156, 4.285, 14.623], [7.55, 2.211, 19.225], [4.105, 8.461, 16.456], [6.167, 9.756, 15.2], [2.078, 2.818, 12.843], [6.017, 3.275, 11.904], [1.323, 9.561, 12.457], [8.414, 2.878, 16.918], [7.245, 7.426, 17.436], [8.12, 5.944, 16.921]]}, "structure_after_r2SCAN": {"cell_angstrom": [10.5, 10.5, 30.0], "elements": "O O Si O O O O Si Si O O Si O O O Si O O Si Si Si O O Si O O O Si O O Si Si O O O O O Si Si O O O Si Si O O Si O O Si O O O O O O O O O Si O Si Si O O O O Si Si O O Si O Hf O Hf O Hf Hf O O Hf Hf O O O O Hf O O O O O O O Hf O Hf O Hf O Hf O O Hf O O Hf O O O Hf O Hf O O O O O Hf O O O Hf O O O O Hf Hf O Hf Hf Hf O O O Hf O O O O O Hf O O O Y O Y O W O O Y Y O O O O O Y Y O O O W", "tags": "01110100010100111001001000001100110001001010111011101010000110101111011111221112112122221122211211111212211122222222111112111212122112122221122211111111111111111111111", "positions_angstrom": [[2.293, 9.936, 7.469], [8.068, 0.512, 9.964], [4.897, 0.193, 12.414], [0.849, 4.249, 12.102], [10.026, 10.475, 7.674], [1.144, 6.605, 12.809], [7.614, 9.796, 6.365], [3.198, 8.731, 6.875], [0.568, 2.601, 8.942], [2.693, 3.551, 14.22], [9.346, 1.275, 5.577], [3.632, 3.605, 15.54], [1.461, 1.271, 8.95], [9.196, 4.045, 5.709], [6.547, 4.796, 10.59], [6.53, 6.249, 9.995], [5.902, 0.484, 13.652], [6.15, 9.936, 8.521], [1.002, 10.329, 8.368], [8.351, 7.519, 11.727], [3.392, 6.002, 7.751], [3.493, 7.612, 8.027], [6.527, 0.762, 16.209], [0.441, 7.893, 6.074], [5.853, 1.203, 6.559], [0.282, 7.858, 7.716], [1.754, 5.787, 7.817], [6.083, 5.442, 7.016], [7.89, 7.107, 10.242], [5.673, 0.532, 11.021], [0.398, 6.431, 8.526], [9.341, 2.633, 6.498], [8.886, 6.173, 12.492], [3.762, 3.306, 11.075], [2.081, 8.043, 5.802], [0.166, 2.857, 7.4], [4.703, 9.292, 6.393], [3.052, 4.314, 10.053], [6.062, 10.117, 6.904], [10.09, 9.16, 5.493], [4.486, 9.126, 12.279], [6.029, 2.026, 9.02], [5.301, 7.733, 12.066], [9.2, 10.286, 6.269], [0.756, 9.48, 9.769], [1.625, 3.632, 9.606], [0.263, 9.628, 11.338], [9.614, 5.577, 7.931], [6.689, 4.793, 13.316], [8.185, 5.2, 13.57], [9.758, 2.59, 9.861], [6.267, 6.156, 8.459], [2.668, 5.686, 10.828], [4.55, 5.86, 6.55], [4.074, 2.112, 16.034], [10.116, 6.56, 5.562], [7.469, 5.895, 6.243], [5.995, 3.833, 7.02], [8.076, 2.392, 7.478], [6.492, 0.568, 9.639], [3.663, 1.113, 12.63], [9.087, 5.544, 6.354], [8.956, 1.576, 10.856], [3.85, 4.76, 8.721], [9.436, 8.687, 11.687], [4.492, 6.854, 13.127], [5.305, 7.189, 10.569], [1.159, 5.728, 11.46], [6.465, 2.39, 7.502], [7.932, 2.37, 11.777], [0.332, 6.343, 10.144], [6.946, -0.017, 14.815], [6.866, 8.883, 20.131], [7.019, 2.109, 17.726], [5.212, -0.609, 21.797], [8.704, 0.652, 23.376], [8.671, 3.611, 18.112], [1.619, 4.322, 19.677], [3.329, 6.17, 16.88], [6.95, 1.804, 23.805], [4.592, 4.943, 15.519], [5.023, -0.719, 19.66], [10.45, 3.238, 22.274], [10.345, 4.485, 16.527], [5.211, 4.64, 21.792], [10.457, -0.638, 23.75], [1.7, -0.604, 21.792], [5.206, 5.9, 23.373], [8.062, 6.097, 14.995], [2.662, 9.629, 15.353], [10.46, 7.053, 23.803], [8.707, 7.368, 21.99], [5.209, 7.367, 21.984], [10.437, 8.516, 20.208], [5.167, 6.151, 18.225], [5.205, 0.653, 23.376], [5.394, 1.12, 18.89], [5.443, 4.683, 19.616], [7.057, 3.557, 20.167], [6.875, 7.432, 18.455], [10.494, -0.729, 15.43], [1.702, 0.653, 23.375], [0.882, 1.423, 16.489], [1.701, 2.12, 21.983], [1.703, 5.904, 23.37], [5.435, 3.435, 18.054], [7.212, 3.514, 16.157], [10.234, 2.005, 18.206], [6.96, -0.638, 23.748], [5.204, 2.114, 21.981], [3.453, 4.611, 23.735], [10.457, 8.49, 22.276], [8.7, 4.646, 21.793], [3.452, 3.234, 22.271], [8.701, 2.119, 21.985], [1.695, 4.644, 21.79], [1.966, 6.389, 15.419], [3.592, 3.596, 20.036], [5.459, 8.833, 18.015], [8.947, -0.742, 19.524], [7.14, 6.094, 19.938], [3.454, 7.05, 23.801], [3.389, 8.577, 20.136], [3.651, 2.235, 18.047], [10.272, 3.307, 20.106], [6.955, 4.611, 23.749], [1.755, 8.126, 17.73], [6.954, 7.052, 23.806], [1.495, -0.545, 16.939], [6.96, 8.486, 22.279], [8.712, -0.605, 21.794], [1.603, 7.596, 19.568], [8.78, 4.87, 19.749], [6.953, 3.237, 22.276], [8.454, 8.609, 18.091], [10.452, 1.804, 23.803], [3.454, -0.639, 23.743], [8.706, 5.9, 23.377], [3.453, 1.802, 23.801], [1.672, 2.574, 18.663], [10.618, 5.829, 19.663], [1.706, 7.37, 21.979], [10.45, 4.612, 23.745], [3.457, 8.486, 22.276], [2.848, 4.079, 16.94], [10.619, 0.093, 18.578], [6.91, 7.867, 12.528], [2.496, 8.042, 13.804], [10.211, 0.704, 11.498], [0.916, 4.834, 14.349], [3.166, 0.202, 17.872], [10.025, 0.967, 15.151], [2.57, 5.918, 18.908], [8.429, 0.424, 14.313], [5.869, 6.599, 14.777], [4.645, -0.72, 16.236], [0.455, 1.864, 13.916], [9.164, 4.113, 14.284], [8.309, 1.117, 18.94], [4.308, 7.593, 15.886], [6.494, 8.967, 15.118], [1.941, 2.28, 12.268], [5.96, 3.299, 11.8], [1.436, 9.416, 12.381], [8.994, 1.807, 16.454], [8.002, 5.995, 17.437], [8.598, 4.649, 16.293]]}, "run_times": ["melt and quench of 2 cells with the learned potential PET-MAD, 64 runs (167 atoms): 2,083 to 6,681 s each on 4 vCPUs (AMD EPYC, Intel Xeon).", "r²SCAN relaxation, 128 runs (167 atoms): 107 to 625 s each on 16 vCPUs (AMD EPYC, Intel Xeon).", "HSE06 single point, 4 runs (167 atoms): 434 to 575 s each on 16 vCPUs (AMD EPYC)."]}